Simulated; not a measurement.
{"formula": "C11H10O3N2S", "space_group": "Cm", "property": "Bader charges", "method": {"name": "r²SCAN+rVV10, with Bader's analysis of the density", "program": "our DFT code", "known_error": "In our tests on over 100 crystals, our DFT code's and VASP's mean charges of an element differed by 0.01 e in the median, and by about 0.3 e at most, in perchlorates, where our DFT code's match a calculation with all the electrons."}, "notes": ["Sites are numbered by element in the order of the structure's list, and are given only where an element's atoms differ by 0.05 e or more.", "A Bader charge is not an oxidation state: in a salt it's usually smaller, and in an alloy it also counts how the atoms share the space.", "Our own script averages the atoms' charges, and gives any maximum of the density on a bond between two like atoms of a non-metal or metalloid to those atoms.", "The remaining notes are on the crystal's structure and ground state.", "In a crystal of molecules, the gap in r²SCAN+rVV10 was typically 35 to 45% narrower than by G₀W₀ in our tests."], "structure": {"cell": {"a": 10.587, "b": 9.125, "c": 5.33, "beta": 94.75}, "sites": [["C", "2a", 0, 0, 0], ["C", "2a", 0.0285, 0, 0.7549], ["C", "2a", 0.2065, 0, 0.0647], ["C", "4b", 0.027, 0.4154, 0.3605], ["C", "4b", 0.0525, 0.3817, 0.6437], ["C", "4b", 0.1921, 0.4148, 0.722], ["C", "4b", 0.3952, 0.1278, 0.2581], ["H", "2a", 0.9058, 0, 0.0624], ["H", "2a", 0.9662, 0, 0.5841], ["H", "4b", 0.0158, 0.2772, 0.7036], ["H", "4b", 0.0961, 0.3628, 0.2488], ["H", "4b", 0.2194, 0.3701, 0.9083], ["H", "4b", 0.2545, 0.3672, 0.5908], ["O", "2a", 0.4867, 0, 0.7565], ["O", "4b", 0.3509, 0.2497, 0.2372], ["N", "2a", 0.1016, 0, 0.1761], ["N", "2a", 0.3275, 0, 0.1936], ["S", "2a", 0.1892, 0, 0.7399]], "relaxed_in": "r²SCAN+rVV10", "starting_structure": "a measured one from the Crystallography Open Database"}, "values": {"mean_charges_e": {"C": 0.45, "H": 0.07, "O": -1.18, "N": -1.29, "S": 0.36}, "charges_of_unlike_sites_e": {"C1": 0.5, "C2": -0.29, "C3": 0.94, "C4": -0.01, "C5": 0.46, "C6": -0.02, "C7": 1.49, "H1": 0.12, "H2": 0.14, "H3": 0.07, "H4": 0.09, "H5": 0.04, "H6": 0.04, "O1": -1.08, "O2": -1.23, "N1": -1.25, "N2": -1.32}, "mean_basin_volumes_Å3": {"C": 7.9, "H": 6.4, "O": 17.2, "N": 13.7, "S": 24.4}}, "ground_state": {"method": "r²SCAN+rVV10", "program": "our DFT code", "energy_above_hull_meV_per_atom": 242, "magnetic_order": "none"}, "notes_on_the_results": {"notes": ["The remaining notes are on the crystal's structure and ground state.", "Its volume ends 6% smaller than in the measured structure from which it began. The calculation leaves out thermal and zero-point expansion."]}, "run_times": {"this_property": ["Our DFT code, r²SCAN+rVV10 single point with Bader charges (27 atoms, 147 k-points): 16 s on 16 vCPUs (AMD EPYC)."]}}